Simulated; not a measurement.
{"formula": "FrCu3O2", "space_group": "P-3m1", "property": "relaxed structure and formation energy", "method": {"name": "r²SCAN", "program": "dft", "known_error": "On oxides and halides in our tests, it missed measured formation enthalpies by 0.07 eV per atom and volumes by 1% on average."}, "notes": ["A learned potential took the relaxation's first steps, and DFT finished it. No distortion of lower symmetry was looked for, except any that an order of spins or orbitals brings, so the crystal may be unstable against one.", "The values with spin–orbit coupling rest on a further run, with no atom moved. All the others leave it out.", "The hull is built from a list of measured and predicted phases of these elements, in the same method. Most of those were relaxed by a learned potential and then loosely by DFT, which in a few left the potential's cell as it was.", "The formation energy is relative to bcc Fr (a calculated form, as the solid has never been made), fcc Cu and O₂ molecules.", "Our list of phases has no other structure of this formula, so none was compared.", "Nearly all the compounds of Fr from which the hull is built are copies of like elements' compounds, so a missing competing phase is likelier than usual.", "r²SCAN binds monovalent Cu in oxides too weakly against divalent Cu and the metal, by about 0.1 eV for each Cu atom in our test against measurement. So it makes Cu₂O unstable against CuO and Cu, though the real one is stable.", "Francium has no stable isotope, so this crystal is radioactive.", "r²SCAN puts Cu's and Ag's filled d levels too high, so such a compound's gap is typically 0.8 to 1.5 eV too narrow, and can close."], "structure": {"cell": {"a": 5.133, "c": 5.705}, "sites": [["Fr", "1a", 0, 0, 0], ["Cu", "3f", 0.5, 0, 0.5], ["O", "2d", "1/3", "2/3", 0.3106]], "relaxed_in": "r²SCAN", "before_relaxation": {"source": "a guess, made by putting other elements into another crystal's structure, with its cell estimated from like compounds, by learned potentials and a fit to DFT's volumes", "space_group": "P-3m1", "cell": {"a": 5.165, "c": 5.559}, "sites": [["Fr", "1a", 0, 0, 0], ["Cu", "3f", 0.5, 0, 0.5], ["O", "2d", "1/3", "2/3", 0.3018]]}}, "values": {"formation_energy_eV_per_atom": -0.799, "energy_above_hull_meV_per_atom": 0, "band_gap_eV": 1.6, "gap_is_direct": false, "least_direct_gap_eV": 1.65, "density_g_per_cm3": 5.68, "volume_Å3_per_atom": 21.7, "magnetic_order": "none", "formation_energy_with_spin_orbit_eV_per_atom": -0.8, "band_gap_with_spin_orbit_eV": 1.58, "least_direct_gap_with_spin_orbit_eV": 1.63, "dimensions_of_bonding": 3, "is_polar": false, "nearest_neighbours_Å": {"Cu–O": 1.83, "Fr–O": 3.45}, "neighbours": {"Fr": "6 O at 3.45 Å [FrO₆ octahedron, angles 84 to 96°]", "Cu": "2 O at 1.83 Å (180° apart) and 4 Cu at 2.57 Å", "O": "3 Cu at 1.83 Å and 3 Fr at 3.45 Å [OCu₃Fr₃ octahedron, angles 87 to 96°]"}, "shortest_distances_of_other_pairs_Å": {"Fr–Cu": 3.84}, "lowest_mixture_of_other_formulas": [{"formula": "Fr3Cu5O4", "space_group": "P2_1/c", "share_of_atoms": 0.667, "formation_energy_eV_per_atom": -0.91, "structure_is_by_analogy": true}, {"formula": "CuO", "space_group": "C2/c", "share_of_atoms": 0.222, "formation_energy_eV_per_atom": -0.771, "structure_is_from": "the Materials Project"}, {"formula": "Cu", "share_of_atoms": 0.111}], "energy_above_that_mixture_meV_per_atom": -20}, "notes_on_the_results": {"notes": ["The relaxed crystal is itself among the listed phases, one built by analogy with a form of CsCu₃O₂.", "No moments survive from a start with parallel spins.", "The band gap is indirect, from A to Γ. The least direct gap lies at a point near k = (0, 0, 0.17). Here k is in the reciprocal axes of the conventional cell."]}, "run_times": {"relaxation_and_ground_state": ["The learned potential PET-MAD, first guess at the structure, which DFT may not use (6 atoms): 11 s on 4 vCPUs (Intel Xeon).", "r²SCAN single point, 3 runs (6 atoms): from 6 s (4×4×4 k-mesh) to 23 s (100 k-points, spin-polarised) on 4 vCPUs (Intel Xeon), summing to 49 s.", "r²SCAN relaxation (6 atoms, 100 k-points, 6 steps): 43 s on 4 vCPUs (Intel Xeon).", "r²SCAN single point with band energies, 2 runs (6 atoms, 100 k-points): 12 s (bands at 13 k-points) and 19 s (bands at 75 k-points) on 4 vCPUs (Intel Xeon).", "r²SCAN+SOC single point with band energies (6 atoms, 4×4×4 k-mesh, bands at 10 k-points): 56 s on 4 vCPUs (Intel Xeon).", "Together these used 13 vCPU-minutes."]}}